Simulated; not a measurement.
{"formula": "C16H14CdN6S4", "space_group": "P-1", "property": "Seebeck coefficient against doping and temperature", "of": {"carriers": "electrons"}, "method": {"name": "Boltzmann equation at a constant relaxation time, on r²SCAN's bands with spin–orbit coupling and without rVV10", "program": "The DFT code and BoltzTraP2 26.3.1", "known_error": "In our only tests with gaps over 1 eV in r²SCAN, on three oxides and TiCoSb, whose gaps reach 2.2 eV, it fell short of all 14 measured coefficients, typically by a third. Our checks add no k-points between the lines that a note describes, so a value can occasionally be off by several times what they show, above all where many bands cross near an edge, as in a supercell."}, "notes": ["Each mass is that of one parabolic band with as many electrons and the same conductivity or Seebeck coefficient.", "While one sign of carrier conducts, the coefficient depends on how the relaxation time changes with energy, and not on its length. The second set of values has scattering in proportion to the density of states, which in doped crystals missed measurements by more, nearly always falling short, and sometimes had the wrong sign.", "The highest power factor is sought among the dopings of 10¹⁷ to 10²¹ per cm³ that give the coefficient the carriers' own sign, and leave the Fermi level within 0.5 eV of the gap.", "Doping only moves the Fermi level in the static crystal's bands, which is crude at 10²¹ per cm³. Phonon drag and polarons are left out, and whether the crystal can be so doped or so heated isn't calculated.", "The remaining notes are on the crystal's structure and ground state.", "The gap in r²SCAN+rVV10 is typically 20 to 30% too narrow, by our tests."], "caution": "Some of these results are doubtful; see the notes after them.", "values": {"net_doping_per_cm3": [1e+18, 1e+19, 1e+20, 1e+21], "seebeck_coefficient_microvolt_per_K": {"300 K": [-701, -502, -303, -90], "600 K": [-713, -515, -315, -97], "900 K": [-722, -524, -324, -110]}, "seebeck_coefficient_with_scattering_by_density_of_states_microvolt_per_K": {"300 K": [-684, -485, -287, -84], "600 K": [-710, -511, -311, -97], "900 K": [-724, -526, -326, -115]}, "seebeck_coefficient_by_axis_microvolt_per_K": {"best conducting": {"300 K": [-708, -510, -310, -96], "600 K": [-717, -518, -318, -100], "900 K": [-725, -526, -326, -112]}, "second": {"300 K": [-684, -486, -286, -73], "600 K": [-704, -505, -305, -88], "900 K": [-714, -516, -316, -100]}, "third": {"300 K": [-688, -490, -291, -84], "600 K": [-713, -514, -315, -101], "900 K": [-740, -541, -342, -141]}}, "conductivity_over_relaxation_time_1e18_per_ohm_m_s": {"300 K": [0.0027, 0.027, 0.26, 2.0], "600 K": [0.0015, 0.015, 0.15, 1.2], "900 K": [0.0011, 0.011, 0.1, 0.82]}, "conductivity_over_relaxation_time_by_axis_1e18_per_ohm_m_s": {"best conducting": {"300 K": [0.0056, 0.056, 0.55, 4.4], "600 K": [0.0033, 0.033, 0.32, 2.5], "900 K": [0.0023, 0.023, 0.23, 1.8]}, "second": {"300 K": [0.0024, 0.024, 0.23, 1.6], "600 K": [0.0012, 0.012, 0.12, 0.87], "900 K": [0.00081, 0.0081, 0.079, 0.6]}, "third": {"300 K": [0.00019, 0.0019, 0.018, 0.13], "600 K": [0.0001, 0.001, 0.0098, 0.075], "900 K": [7.2e-05, 0.00072, 0.0071, 0.057]}}, "fermi_level_above_the_conduction_band_bottom_eV": {"300 K": [-0.17, -0.11, -0.05, 0.02], "600 K": [-0.38, -0.26, -0.14, 0.0], "900 K": [-0.59, -0.41, -0.23, -0.03]}, "conductivity_mass_in_electron_masses": {"300 K": [10, 10, 11, 14], "600 K": [18, 18, 19, 24], "900 K": [26, 26, 27, 34]}, "seebeck_mass_in_electron_masses": {"300 K": [5.0, 5.0, 4.8, 3.2], "600 K": [2.7, 2.7, 2.7, 1.7], "900 K": [2.0, 2.0, 1.9, 1.3]}, "highest_power_factor_over_relaxation_time_1e10_W_per_m_K2_s": {"300 K": 3.2, "600 K": 2.0, "900 K": 1.5}, "doping_at_that_power_factor_per_cm3": {"300 K": 3e+20, "600 K": 3e+20, "900 K": 4e+20}, "seebeck_coefficient_at_that_power_factor_microvolt_per_K": {"300 K": -200, "600 K": -204, "900 K": -203}, "gap_of_these_bands_eV": 2.55}, "structure": {"cell": {"a": 5.803, "b": 9.196, "c": 10.673, "alpha": 105.42, "beta": 104.74, "gamma": 103.31}, "sites": [["Cd", "1a", 0, 0, 0], ["C", "2i", 0.0127, 0.4043, 0.7828], ["C", "2i", 0.046, 0.8998, 0.6955], ["C", "2i", 0.1072, 0.5047, 0.2755], ["C", "2i", 0.3649, 0.8097, 0.306], ["C", "2i", 0.3641, 0.5681, 0.3522], ["C", "2i", 0.4226, 0.7979, 0.9815], ["C", "2i", 0.4929, 0.7229, 0.3652], ["C", "2i", 0.504, 0.5239, 0.5761], ["N", "2i", 0.0418, 0.0352, 0.2264], ["N", "2i", 0.1182, 0.7444, 0.2348], ["N", "2i", 0.2712, 0.8532, 0.0089], ["H", "2i", 0.0307, 0.817, 0.197], ["H", "2i", 0, 0.3854, 0.2626], ["H", "2i", 0.2109, 0.4453, 0.843], ["H", "2i", 0.3112, 0.4982, 0.5773], ["H", "2i", 0.3075, 0.2237, 0.5765], ["H", "2i", 0.4505, 0.931, 0.3136], ["H", "2i", 0.4004, 0.3485, 0.3713], ["S", "2i", 0.1607, 0.8091, 0.5877], ["S", "2i", 0.3707, 0.2839, 0.0568]], "relaxed_in": "r²SCAN+rVV10", "starting_structure": "a measured one from the Crystallography Open Database"}, "ground_state": {"method": "r²SCAN+rVV10", "program": "dft", "energy_above_hull_meV_per_atom": 215, "magnetic_order": "none"}, "notes_on_the_results": {"notes": ["The electrons are so heavy that they may hop rather than move in bands, which the calculation assumes.", "The bands have a gap of 2.55 eV, against a gap of 2.55 eV without spin–orbit coupling.", "Within 0.3 eV of their bottom, the conduction bands have minima at the zone-boundary point k = (0.5, −0.5, 0) (one valley). Here k is in the reciprocal axes of the conventional cell. Valleys with a barrier of under 15 meV between them count as one. Where two bands cross, the interpolation can make the crossing look like a valley.", "The sums count the calculated bands' states within 1.2 eV of the band edges, with BoltzTraP2's limit on the Fermi function's argument (fd._FD_XMAX) set to 60. For the second set, our script finds the mean squared velocity at each energy in bins of 0.005 meV, on up to eight randomly shifted k-meshes.", "BoltzTraP2 interpolated the bands from 170 k-points that symmetry leaves distinct, and misses further points near the edges by about 1 meV. The crystal's lattice planes lie up to 9.7 Å apart, so each k-point near a band edge was put on a line of 12 across the zone, at right angles to those planes. As a check, the sums were repeated with lines of half as many, and with a Fourier series that is smoother from one line to the next, each time with other random shifts. That changes the given tables of Seebeck coefficients and conductivities by 1% or less, with a coefficient's size taken as at least 86 μV/K and at most 500.", "The values without an axis are for grains of all orientations side by side. In so low a symmetry the axes are the conductivity's principal ones, which are found anew at each doping and temperature. It can conduct under 5% as well along the third as it does at best, so the coefficient there is of little use."]}, "run_times": {"this_property": ["r²SCAN single point, 2 runs (41 atoms): 8 s (24 k-points) and 17 s (84 k-points) on 16 vCPUs (AMD EPYC).", "r²SCAN single point with band energies, 3 runs (41 atoms, 24 k-points): from 11 s (bands at 30 k-points) to 19 s (bands at 67 k-points) on 16 vCPUs (AMD EPYC), summing to 48 s.", "r²SCAN+SOC single point with band energies, 2 runs (41 atoms, 24 k-points): 30 s (bands at 40 k-points) and 48 s (bands at 43 k-points) on 16 vCPUs (Intel Xeon).", "r²SCAN+SOC single point with band energies (41 atoms, 24 k-points, bands at 133 k-points): 7.0 min on 16 vCPUs (Intel Xeon).", "BoltzTraP2, band interpolation and Boltzmann transport, 3 runs (41 atoms, 12 bands): from 8 s (170 irreducible k-points) to 11 s (86 irreducible k-points) on 4 vCPUs (AMD EPYC), summing to 29 s.", "BoltzTraP2, band interpolation and search for valleys (41 atoms, 12 bands, 43 irreducible k-points): 2 s on 4 vCPUs (AMD EPYC).", "Together these used 2.6 vCPU-hours."]}}